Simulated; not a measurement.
{"fragment": "AlH3(N(CH3)3)", "formula": "AlC3H12N", "face": "CoAl(110)", "about": "Part of a network of reactions for the thermal atomic layer deposition of CoAl on itself. The slab was cut from the crystal at rev-vdW-DF2's lattice (a = 2.839 Å), and is 6.2 Å thick, with its lowest 50% of atoms held and Al and Co outermost. It's the face that NiAl and RhAl have lowest in rev-vdW-DF2, and its surface energy is 5% above that of CoAl's own lowest, (210), at the middle of the film's range of chemical potentials. In rev-vdW-DF2's tests of this slab with Cl, CO and an adatom, a finer k-mesh than the energies' moved an energy of adsorption by up to 0.02 eV (0.8%), a wider cell (where the site was the same) by 0.006 eV (0.3%), and more held layers by 0.04 eV (1.9%), where the percentages are of those energies' mean size. The clean slab has no moment in rev-vdW-DF2, but r²SCAN+rVV10 has a magnetic state that is 41 meV an atom lower, which isn't used.", "method": "Plane-wave PAW DFT. rev-vdW-DF2 made the structures and vibrations, from starts that learned potentials proposed, and r²SCAN+rVV10, optB88-vdW and RPBE are single points on those structures. optB88-vdW is close kin to rev-vdW-DF2, so their agreement shows little, and RPBE has no dispersion, so it binds large fragments too weakly. A star marks what is adsorbed. Each fragment is alone in its cell on a clean face, where a film that grows is crowded and rough. Energies are electronic, with no zero-point energy unless they say so. The slab is Al32Co32, with its lowest 32 atoms held, in a cell of 0.91 nm² by 25 Å, with a dipole correction. Its k-mesh is 2×2 shifted for structures and 3×3 shifted for energies, which are extrapolated from a Gaussian smearing of 0.2 eV. Each energy had a search for lower electronic states. rev-vdW-DF2's also tested for a magnet, and the other methods have spin only where it found one. Free molecules and solids were relaxed in rev-vdW-DF2 too, in cells and meshes of their own, and each method has one cutoff for them and the slab. Atoms count as bonded within 1.22 times the sum of their covalent radii plus 0.1 Å, and hollows of different stacking aren't told apart. Wavenumbers are with the slab held still, so by the reduced mass the stretch of a bond to one of its atoms is too low, by up to about half where that atom is much the lighter.", "search": "The learned potential PET-MAD relaxed 112 starts, which were made by bringing the free molecule down onto the face, and as that could put its centre on the slab, 72 more that were docked. It then tried 96 changes to the lowest. Another learned potential relaxed 144 more starts. DFT relaxed 3 of the proposed structures.", "known_errors": ["Against 9 binding energies of H, O and small molecules on Ru, Rh and Ir, derived from measurements, the mean absolute error was 0.33 eV (29% of the mean size) in rev-vdW-DF2, 0.49 (43%) in r²SCAN+rVV10, 0.33 (29%) in optB88-vdW and 0.29 (25%) in RPBE. In rev-vdW-DF2, all of them were too strong. RPBE's error is mostly that of NH₃ and two alkanes, which it binds too weakly or not at all. In rev-vdW-DF2, 7 differences between them of over 0.2 eV (0.61 on average) were 25% off, and 100% had the right sign. So rev-vdW-DF2 missed our pass mark (0.2 eV and 25%, with differences under 50% off and 85% right in sign). Trends between faces are barely tested. No measured case had a halogen, a precursor or a large ligand, or was on Mo or a compound.", "In all 26 whole reactions that were checked against tabulated enthalpies (of metal halides, carbonyls and RuO₄), all four methods put the way from the gaseous precursor to the film too far uphill, by a mean 1.6 to 1.9 eV a molecule (47% to 57% of the mean size). Their spread doesn't show this error, and how it's shared among the steps is unknown.", "A random 75 early fragments were searched again, about three times as hard and from another seed. In rev-vdW-DF2 that found a state over 0.1 eV lower (3% of a mean formation energy) in 6 of them, by at most 0.8 eV. The larger ones among them had had about 50 to 65 starts on PET-MAD, where later ones have 112."], "first_starts_that_became_something_else_on_PET-MAD": {"AlH2(N(CH3)3)* + H*": 21}, "adsorption_energy_eV": {"reaction": "AlH3(N(CH3)3)(g) → AlH3(N(CH3)3)*", "rev-vdW-DF2": -3.44, "r²SCAN+rVV10": -3.92, "optB88-vdW": -3.29, "RPBE": -2.48, "range": "1.44 eV, 44% of their mean size (0.63 eV without RPBE)", "signs": "agree"}, "formation_energy_eV": {"reaction": "Al(solid) + 3 CH4(g) + NH3(g) → AlH3(N(CH3)3)* + 1.5 H2(g)", "rev-vdW-DF2": -0.84, "r²SCAN+rVV10": -0.99, "optB88-vdW": -0.9, "RPBE": 0.9, "range": "1.89 eV, 208% of their mean size (0.15 eV without RPBE)", "signs": "differ, but only by RPBE's"}, "desorption": {"about": "Whole, by detailed balance with an ideal gas, assuming that every collision sticks with no barrier, on 15 sites a nm². It may react sooner. The adsorbate's atoms vibrate harmonically on a rigid slab, with imaginary modes and those under 50 cm⁻¹ raised to that, which understates the entropy of what is loosely bound.", "°C": [200, 300, 400], "rev-vdW-DF2_zero_point_change_on_adsorbing_eV": 0.03, "free_energy_of_adsorption_at_10_Pa_eV": {"rev-vdW-DF2": [-2.14, -1.88, -1.62], "r²SCAN+rVV10": [-2.62, -2.36, -2.1], "optB88-vdW": [-1.99, -1.73, -1.47], "RPBE": [-1.17, -0.91, -0.65]}, "log10_rate_constant_per_s": {"rev-vdW-DF2": [-18.8, -12.6, -8.3], "r²SCAN+rVV10": [-24.0, -16.8, -11.9], "optB88-vdW": [-17.3, -11.3, -7.2], "RPBE": [-8.6, -4.1, -1.0], "range": [15.4, 12.7, 10.9], "range_without_RPBE": [6.7, 5.5, 4.7]}}, "in_rev-vdW-DF2": {"bonded": "Al to 2 Al and 2 Co; H to 1 Co (×2)", "bonds_to_the_slab_Å": {"Al1–Co(s)": [2.41, 2.41], "Al1–Al(s)": [2.79, 2.98], "H15–Co(s)": [1.54], "H16–Co(s)": [1.54]}, "own_bonds_Å": {"Al1–N6": 2.1, "C2–N6": 1.49, "N6–C7": 1.49, "N6–C11": 1.48, "Al1–H15": 1.92, "Al1–H16": 1.92, "Al1–H17": 1.61}, "bader_charge_e": 0.44, "bader_charges_e": {"Al1": 2.07, "C2": 0.28, "N6": -1.12, "C7": 0.28, "C11": 0.27}, "work_function_eV": {"clean": 5.0, "with_it": 3.31}, "d_band_centre_of_the_bonded_atoms_when_clean_eV": -0.72, "largest_move_of_a_slab_atom_Å": 0.16, "wavenumbers_cm-1": "49 52 55 132 151 169 242 263 266 291 299 300 320 352 415 419 496 569 688 752 757 805 977 979 1031 1082 1084 1213 1217 1228 1385 1388 1420 1423 1428 1439 1451 1451 1464 1721 1728 1767 2904 2926 2929 2986 3009 3010 3014 3043 3044", "poses_and_their_eV_above_it_on_the_structures_mesh": [["Al to 2 Al and 2 Co; H to 1 Co (×2)", 0.0], ["Al to 2 Al and 2 Co; H to 1 Co (×2)", 0.02]], "structure_Å": "Al1 0.00 0.00 1.89; C2 0.14 -1.57 4.30; H3 -0.73 -0.95 4.52; H4 -0.17 -2.45 3.73; H5 0.62 -1.90 5.24; N6 1.11 -0.78 3.49; C7 1.57 0.40 4.27; H8 2.04 0.06 5.21; H9 0.71 1.04 4.49; H10 2.30 0.96 3.68; C11 2.29 -1.64 3.19; H12 2.76 -1.97 4.14; H13 3.02 -1.08 2.60; H14 1.98 -2.52 2.62; H15 1.19 1.43 1.43; H16 -0.95 -1.60 1.44; H17 -1.02 0.73 2.90; Al(s) 1.79 -1.27 -0.12; Al(s) -1.60 1.13 -0.10; Co(s) -0.71 -1.24 -0.04; Co(s) 0.94 1.08 -0.04"}, "run_times": ["a search for a fragment's poses with the learned potential PET-MAD (81 atoms): 1,030 s on 16 vCPUs (AMD EPYC).", "relaxations with a learned potential, and not DFT (81 atoms): 29 s on one shared H100.", "rev-vdW-DF2 relaxation of a slab, 4 runs (64 to 81 atoms): 17 to 191 s each on 16 vCPUs (AMD EPYC).", "rev-vdW-DF2 single point on a slab, with a search for lower electronic states, 3 runs (64 to 81 atoms): 11 to 436 s each on 16 vCPUs (AMD EPYC).", "r²SCAN+rVV10 single point on a slab, with a search for lower electronic states, 2 runs (64 to 81 atoms): 66 to 187 s each on 16 vCPUs (AMD EPYC).", "optB88-vdW single point on a slab, with a search for lower electronic states, 2 runs (64 to 81 atoms): 23 to 51 s each on 16 vCPUs (AMD EPYC).", "RPBE single point on a slab, with a search for lower electronic states, 2 runs (64 to 81 atoms): 18 to 39 s each on 16 vCPUs (AMD EPYC).", "rev-vdW-DF2 force constants of an adsorbate by finite differences in the DFT code, 3 runs (81 atoms): 416 to 547 s each on 16 vCPUs (AMD EPYC)."]}